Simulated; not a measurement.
{"formula": "V2Mo3Cr2", "space_group": "C2/m", "property": "orbital make-up of the electronic states", "method": {"name": "r²SCAN, with Löwdin's projections of the states", "program": "our DFT code", "known_error": "In our tests on 61 crystals, our DFT code and VASP agreed within 0.05 eV on a centre and 1 point on a share nine times in ten, but another choice of orbitals often changes a share by 10 to 60% of itself, and typically moves a centre by 0.1 eV, or by 0.3 for an early metal's d and 0.7 for a metal's p."}, "notes": ["Our DFT code projects the states on free atoms' orbitals, made orthogonal by Löwdin's method, and our own script averages over energy, so counts and shares are approximate.", "A shell's centre is the mean energy of the middle 80% of its filled states, over all its element's atoms, and its marks are the means around their 10% and 90% points. Its count includes its share of the bonds, so a formally empty shell has one too.", "Energies are from the Fermi level, and states are counted down to −17 eV. A shell may have gaps between its marks, so its centre is a mean and needn't be a level. Weight in a distant band can pull a mark far out, and the centre too.", "Densities of states are of both spins, and are converged to about 5%, except beside narrow peaks and in dips. Those at the Fermi level are averaged over about 0.1 eV, so beside a steep edge they take in its tail.", "The rest of the states lies in shells that aren't named, such as most elements' outer s, or in no orbital, as between the atoms. Most metals' empty p shells aren't projected on, so their neighbours' counts and shares take in part of that weight.", "The remaining notes are on the crystal's structure and ground state.", "r²SCAN puts the magnetic metals Cr, Fe and Co too low in energy beside many of their compounds, so one that has been made can seem unstable, most of all where that element is among its competing phases.", "r²SCAN can give a metal moments that are too large, or that the real one lacks, and can choose the wrong order."], "structure": {"cell": {"a": 9.585, "b": 3.045, "c": 6.863, "beta": 98.48}, "sites": [["V", "4i", 0.4279, 0, 0.2918], ["Mo", "2a", 0, 0, 0], ["Mo", "4i", 0.2858, 0, 0.8504], ["Cr", "4i", 0.1422, 0, 0.4317]], "relaxed_in": "r²SCAN", "starting_structure": "a calculated one from the Alexandria database"}, "values": {"filled_shells": {"V 3d": {"electrons_per_atom": 3.8, "centre_eV": -1.78, "lower_mark_eV": -3.6, "upper_mark_eV": -0.6}, "Mo 4d": {"electrons_per_atom": 5.3, "centre_eV": -2.67, "lower_mark_eV": -4.4, "upper_mark_eV": -0.9}, "Cr 3d": {"electrons_per_atom": 5.1, "centre_eV": -2.02, "lower_mark_eV": -3.6, "upper_mark_eV": -0.8}}, "states_at_the_fermi_level_per_eV_per_atom": 0.38, "mean_states_per_eV_per_atom_in_ranges_from_the_fermi_level": {"−1.5 to 0 eV": 1.12, "−0.3 to 0 eV": 0.43, "0 to 0.3 eV": 0.42, "0 to 1.5 eV": 0.91}, "shares_at_the_fermi_level_percent": {"Mo 4d": 29, "V 3d": 28, "Cr 3d": 20, "the rest": 23}, "states_at_the_fermi_level_per_eV_per_atom_of_its_element": {"V 3d": 0.37, "Mo 4d": 0.26, "Cr 3d": 0.27}}, "ground_state": {"method": "r²SCAN", "program": "our DFT code", "energy_above_hull_meV_per_atom": 96, "magnetic_order": "antiferromagnetic"}, "notes_on_the_results": {"notes": ["Within 1.5 eV of the Fermi level the density of states, per eV and atom and averaged over about 0.1 eV, is highest (1.72) at −1.35 eV. Within 1.5 eV of the Fermi level it is lowest (0.38) at the Fermi level."]}, "run_times": {"this_property": ["Our DFT code, r²SCAN single point with density of states (14 atoms, 12×12×12 k-mesh, 23×23×23 k-mesh for the density of states, spin-polarised): 8.0 min on 16 vCPUs (AMD EPYC)."]}}